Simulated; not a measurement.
{"formula": "Ag2MoI4O14", "space_group": "C2/c", "property": "an insulator's gap by GW with its levels iterated, and r²SCAN's screening held", "method": {"name": "evGW₀, starting from the crystal as relaxed in r²SCAN", "program": "VASP 6.6.1; our DFT code", "as_run": ["evGW₀, by VASP on top of our DFT code's G₀W₀, on the structure that r²SCAN relaxed in our DFT code, without spin–orbit coupling or phonons. The levels in G are iterated, while the orbitals and the screening stay r²SCAN's."], "by_quantity": ["band gap, least direct gap: evGW₀"], "in_general": "The quasiparticle levels are put back into the Green's function until they reproduce themselves, while the orbitals and the screening stay r²SCAN's. That suits s and p semiconductors, and fails where r²SCAN's bands are poor. Spin–orbit coupling and phonons are left out. On nine simple solids it missed measured gaps, with phonons' effect removed, by 0.1 eV on average and 0.4 at worst. Our DFT code calculates the first step and VASP the further cycles. Our own scripts extrapolate the first step in plane waves and k-points, add the cycles' change, and interpolate onto denser bands."}, "notes": ["evGW₀, by VASP on top of our DFT code's G₀W₀, on the structure that r²SCAN relaxed in our DFT code, without spin–orbit coupling or phonons. The levels in G are iterated, while the orbitals and the screening stay r²SCAN's.", "Convergence: the first step is our DFT code's, extrapolated in its k-mesh and basis, with a remainder that is fitted to higher cutoffs in small cells. What the cycles add to it is VASP's, on 3 k-points with the screening cut off at 100 eV. The numerical error is about ±0.14 eV, its largest part from interpolating between the mesh's k-points."], "structure": {"cell": {"a": 12.571, "b": 5.702, "c": 17.516, "beta": 99.07}, "sites": [["Ag", "8f", 0.1747, -0.0014, 0.4615], ["Mo", "4e", 0, 0.9264, 0.25], ["I", "8f", 0.0435, 0.4134, 0.5886], ["I", "8f", 0.2125, 0.5048, 0.8265], ["O", "8f", 0.0128, 0.151, 0.8592], ["O", "8f", 0.0493, 0.3062, 0.9976], ["O", "8f", 0.1093, 0.1107, 0.2552], ["O", "8f", 0.1146, 0.3707, 0.7491], ["O", "8f", 0.1224, 0.3899, 0.3907], ["O", "8f", 0.1619, 0.2553, 0.5681], ["O", "8f", 0.2362, 0.2547, 0.1213]], "relaxed_in": "r²SCAN", "starting_structure": "a measured one from the Crystallography Open Database"}, "values": {"band_gap_by_evGW₀_in_eV": 4.08, "least_direct_gap_by_evGW₀_in_eV": 4.24}, "notes_on_the_results": {"notes": ["Band gap by evGW₀: 4.08 eV, indirect, from the zone-boundary point k = (1, 0, 0) to the zone-boundary point k = (0.5, 0.5, 0). The least direct gap is 4.24 eV, at the zone-boundary point k = (1, 0, 0). Here k is in the reciprocal axes of the conventional cell.", "Between the two edge states r²SCAN gives a gap of 2.13 eV, one step of GW from it gives 3.63 and evGW₀ gives 4.08.", "One step keeps only the share Z of the correction, 0.74 at the top and 0.77 at the bottom, and iterating the levels restores part of the rest."], "on_the_method": {"caveats": ["The numerical error is about ±0.14 eV, its largest part from interpolating between the mesh's k-points."], "uncertainty_of_the_calculation": {"band gap": "0.14 eV"}}}, "run_times": {"this_calculation": ["Our DFT code, G₀W₀@r²SCAN quasiparticle energies with their ground state, 2 runs (42 atoms): 35 s (5 k-points, 1,612 bands, 100 eV screening cutoff) and 39 s (1 k-point, 3,188 bands, 165 eV screening cutoff) on 16 vCPUs (AMD EPYC).", "Our DFT code, G₀W₀@r²SCAN quasiparticle energies with their ground state, 2 runs (42 atoms): 56 s (12 k-points, 1,612 bands, 100 eV screening cutoff) and 2.1 min (1 k-point, 6,106 bands, 260 eV screening cutoff) on 60 vCPUs (AMD EPYC).", "Our DFT code, G₀W₀@r²SCAN quasiparticle energies with their ground state, 2 runs (42 atoms, 1 k-point): 49 s (1,612 bands, 100 eV screening cutoff) and 85 s (1,719 bands, 105 eV screening cutoff) on 4 vCPUs (Intel Xeon).", "Our DFT code, r²SCAN single point with band energies, 2 runs (42 atoms, 15 k-points, bands at 3 k-points): 6 s each on 16 vCPUs (AMD EPYC).", "Our DFT code, r²SCAN+SOC single point with band energies (42 atoms, 15 k-points, with a search for the band edges over many further k-points): 41 s on 16 vCPUs (AMD EPYC)."]}}